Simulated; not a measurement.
{"material": "β-Ga₂O₃/β-Al₀.₇₅Ga₁.₂₅O₃ on β-Al₀.₇₅Ga₁.₂₅O₃(−201)", "family": "junctions of β-Ga₂O₃'s alloys", "design": {"substrate": "beta-Al0.75Ga1.25O3", "face": "-201", "first": "beta-Ga2O3", "second": "beta-Al0.75Ga1.25O3"}, "junction": "β-Ga₂O₃/β-Al₀.₇₅Ga₁.₂₅O₃ on β-Al₀.₇₅Ga₁.₂₅O₃(−201)", "structure": "β-gallia", "substrate": "β-Al₀.₇₅Ga₁.₂₅O₃", "face": "(−201)", "method": {"program": "dft", "version": "0.2.0 for most permittivities and relaxations of superlattices", "settings": "PAW at 520 eV. Each layer is relaxed in r²SCAN as a strained bulk crystal. Its band edges are those of a dielectric-dependent hybrid, which is PBE0 with its share of exact exchange set once to the inverse of the layer's electronic permittivity in r²SCAN. r²SCAN adds the shifts from a finer k-mesh and from spin–orbit coupling. The potentials at the atoms of an r²SCAN superlattice line up the two layers, whose middles are held while the interfaces relax, and the barriers are the mean of its two interfaces'."}, "check_against_measurements": {"summary": "The barrier for electrons was compared with 10 measured junctions of β-(Al,Ga)₂O₃ on β-Ga₂O₃ (Bhuiyan et al., 2020, 2021 and 2023; Wakabayashi et al., 2018), each a valence offset from photoemission plus measured gaps, with up to 52% Al, which was rounded to eighths. Its mean error was 0.07 eV in a value and 0.12 eV in a change between two junctions, but nine of the ten come from one laboratory and are uncertain by 0.15 to 0.2 eV, and four are on (100), which isn't offered here since its calculated value depends by up to 0.2 eV on where the alloy's cell is cut. The barrier for holes, on which the type of alignment rests, failed its check, and the face's effect, alloys with In or more Al, other substrates and the gaps are unchecked.", "properties": {"barrier for electrons": {"bar": "met", "least_change_taken_as_resolved": "0.2 eV"}}, "failed": {"barrier for holes": "an error in a change of 0.133 eV, against a bar of 0.06 and 0.125 for predicting no change"}}, "warnings": "An alloy is one small ordered cell, the interfaces are undoped, and the atoms don't vibrate. Whether a layer could be grown, or would relax its strain, separate or take another structure, is untested.", "definitions": "The barrier for electrons is the second layer's conduction edge less the first's, and that for holes is the first's valence edge less the second's. Of the four methods, the last is the result, and the only one that the check against measurements speaks of. The substrate only sets the lattice in the plane. Strain is positive under tension, against a lattice that in an alloy is interpolated linearly between calculated ones.", "barriers_from_the_first_layer_into_the_second_eV": {"r²SCAN": {"electrons": 0.54, "holes": -0.019}, "HSE06": {"electrons": 0.506, "holes": -0.014}, "dielectric-dependent hybrid": {"electrons": 0.597, "holes": 0.139}, "that hybrid with spin–orbit coupling": {"electrons": 0.597, "holes": 0.139}}, "calculated_alignment": "straddling (type I)", "layers": [{"material": "β-Ga₂O₃", "is_an_ordered_model_of_an_alloy": false, "strains_along_the_cell_vectors_in_the_plane_percent": [-1.4, -1.58], "principal_strains_in_the_plane_percent": [-1.58, -1.4], "strain_along_the_growth_percent": 1.17, "mean_bonds_A": {"Ga–O": 1.984, "Ga–O in tetrahedra": 1.837}, "electronic_permittivity_r2scan": 3.75, "share_of_exact_exchange": 0.267, "orbitals_of_the_edges_r2scan": {"valence": {"O 2p": 0.987, "Ga 3d": 0.008}, "conduction": {"O 2s": 0.322, "O 2p": 0.009, "Ga 4s": 0.652, "Ga 4p": 0.017}}, "gap_eV": {"r²SCAN": 3.139, "HSE06": 4.302, "dielectric-dependent hybrid": 5.209, "that hybrid with spin–orbit coupling": 5.21}, "structure_before_relaxing_A": {"symbols": ["O", "O", "O", "O", "O", "O", "O", "O", "O", "O", "O", "O", "Ga", "Ga", "Ga", "Ga", "Ga", "Ga", "Ga", "Ga"], "cell": [[14.530355, 0.0, 0.0], [0.0, 2.991, 0.0], [3.457627, 0.0, 4.73315]], "positions": [[3.264056, 0.0, 1.027094], [10.529234, 1.4955, 1.027094], [12.893525, 0.0, 1.041293], [5.628347, 1.4955, 1.041293], [8.123327, 0.0, 1.254285], [15.388505, 1.4955, 1.254285], [9.864655, 0.0, 3.478865], [2.599477, 1.4955, 3.478865], [5.094457, 0.0, 3.691857], [12.359635, 1.4955, 3.691857], [14.723926, 0.0, 3.706056], [7.458748, 1.4955, 3.706056], [4.961067, 0.0, 0.028399], [12.226244, 1.4955, 0.028399], [13.026915, 0.0, 4.704751], [5.761738, 1.4955, 4.704751], [14.55381, 0.0, 1.822263], [7.288632, 1.4955, 1.822263], [3.434172, 0.0, 2.910887], [10.69935, 1.4955, 2.910887]]}, "structure_after_relaxing_A": {"symbols": ["O", "O", "O", "O", "O", "O", "O", "O", "O", "O", "O", "O", "Ga", "Ga", "Ga", "Ga", "Ga", "Ga", "Ga", "Ga"], "cell": [[14.530355, 0.0, 0.0], [0.0, 2.991, 0.0], [3.385148, 0.0, 4.745493]], "positions": [[3.241927, 0.0, 1.023039], [10.507105, 1.4955, 1.023039], [12.870599, 0.0, 1.058849], [5.605421, 1.4955, 1.058849], [8.100633, 0.0, 1.255758], [15.365811, 1.4955, 1.255758], [9.81487, 0.0, 3.489735], [2.549692, 1.4955, 3.489735], [5.044904, 0.0, 3.686644], [12.310082, 1.4955, 3.686644], [14.673576, 0.0, 3.722454], [7.408399, 1.4955, 3.722454], [4.978464, 0.0, 0.01005], [12.243641, 1.4955, 0.01005], [12.93704, 0.0, 4.735443], [5.671862, 1.4955, 4.735443], [14.509825, 0.0, 1.867754], [7.244648, 1.4955, 1.867754], [3.405678, 0.0, 2.877739], [10.670855, 1.4955, 2.877739]]}}, {"material": "β-Al₀.₇₅Ga₁.₂₅O₃", "is_an_ordered_model_of_an_alloy": true, "strains_along_the_cell_vectors_in_the_plane_percent": [0.0, 0.0], "principal_strains_in_the_plane_percent": [-0.0, 0.0], "strain_along_the_growth_percent": -0.1, "mean_bonds_A": {"Al–O": 1.936, "Ga–O": 1.988, "Ga–O in tetrahedra": 1.843}, "electronic_permittivity_r2scan": 3.45, "share_of_exact_exchange": 0.29, "orbitals_of_the_edges_r2scan": {"valence": {"O 2p": 0.985, "Ga 4p": 0.005}, "conduction": {"O 2s": 0.309, "O 2p": 0.052, "Al 3s": 0.131, "Ga 4s": 0.496, "Ga 4p": 0.011}}, "gap_eV": {"r²SCAN": 3.66, "HSE06": 4.795, "dielectric-dependent hybrid": 5.946, "that hybrid with spin–orbit coupling": 5.946}, "structure_before_relaxing_A": {"symbols": ["O", "O", "O", "O", "O", "O", "O", "O", "O", "O", "O", "O", "Al", "Al", "Al", "Ga", "Ga", "Ga", "Ga", "Ga"], "cell": [[14.530355, 0.0, 0.0], [0.0, 2.991, 0.0], [3.385299, 0.0, 4.632968]], "positions": [[3.248361, 0.0, 1.005354], [10.513539, 1.4955, 1.005354], [12.877612, 0.0, 1.019253], [5.612435, 1.4955, 1.019253], [8.104161, 0.0, 1.227737], [15.369338, 1.4955, 1.227737], [9.811494, 0.0, 3.405232], [2.546316, 1.4955, 3.405232], [5.038042, 0.0, 3.613715], [12.30322, 1.4955, 3.613715], [14.667293, 0.0, 3.627614], [7.402115, 1.4955, 3.627614], [4.960633, 0.0, 0.027798], [12.22581, 1.4955, 0.027798], [12.955022, 0.0, 4.60517], [5.689844, 1.4955, 4.60517], [14.525964, 0.0, 1.783693], [7.260786, 1.4955, 1.783693], [3.389691, 0.0, 2.849275], [10.654869, 1.4955, 2.849275]]}, "structure_after_relaxing_A": {"symbols": ["O", "O", "O", "O", "O", "O", "O", "O", "O", "O", "O", "O", "Al", "Al", "Al", "Ga", "Ga", "Ga", "Ga", "Ga"], "cell": [[14.530355, 0.0, 0.0], [0.0, 2.991, 0.0], [3.400521, 0.0, 4.628432]], "positions": [[3.30967, 0.0, 0.994753], [10.526318, 1.4955, 0.982603], [12.834397, -0.0, 0.978918], [5.634833, 1.4955, 0.960119], [8.169045, 0.0, 1.182758], [15.360986, 1.4955, 1.227506], [9.8053, -0.0, 3.434029], [2.484956, 1.4955, 3.448202], [5.045554, 0.0, 3.590169], [12.34493, 1.4955, 3.650314], [14.651813, -0.0, 3.663766], [7.463234, 1.4955, 3.630323], [4.983233, 0.0, 0.006579], [12.187072, 1.4955, 0.017286], [12.986384, 0.0, 4.624654], [5.713188, 1.4955, 4.613588], [14.468438, -0.0, 1.803399], [7.278857, 1.4955, 1.768512], [3.368653, -0.0, 2.856913], [10.691898, 1.4955, 2.849924]]}}], "superlattice": {"thicknesses_A": {"β-Al₀.₇₅Ga₁.₂₅O₃": 13.9, "β-Ga₂O₃": 14.2}, "atoms_held": [1, 4, 7, 10, 13, 16, 19, 22, 25, 28, 31, 34, 37, 40, 43, 46, 49, 52, 55, 58, 61, 64, 67, 70, 73, 76, 79, 82, 85, 88, 91, 94, 97, 100, 103, 106, 109, 112, 115, 118], "structure_before_relaxing_A": {"symbols": ["O", "O", "O", "O", "O", "O", "O", "O", "O", "O", "O", "O", "O", "O", "O", "O", "O", "O", "O", "O", "O", "O", "O", "O", "O", "O", "O", "O", "O", "O", "O", "O", "O", "O", "O", "O", "Al", "Al", "Al", "Al", "Al", "Al", "Al", "Al", "Al", "Ga", "Ga", "Ga", "Ga", "Ga", "Ga", "Ga", "Ga", "Ga", "Ga", "Ga", "Ga", "Ga", "Ga", "Ga", "O", "O", "O", "O", "O", "O", "O", "O", "O", "O", "O", "O", "O", "O", "O", "O", "O", "O", "O", "O", "O", "O", "O", "O", "O", "O", "O", "O", "O", "O", "O", "O", "O", "O", "O", "O", "Ga", "Ga", "Ga", "Ga", "Ga", "Ga", "Ga", "Ga", "Ga", "Ga", "Ga", "Ga", "Ga", "Ga", "Ga", "Ga", "Ga", "Ga", "Ga", "Ga", "Ga", "Ga", "Ga", "Ga"], "cell": [[14.530355, 0.0, 0.0], [0.0, 2.991, 0.0], [5.826652, 0.0, 28.121775]], "positions": [[3.30967, 0.0, 0.994753], [6.710191, 0.0, 5.623185], [10.110712, 0.0, 10.251617], [10.526318, 1.4955, 0.982603], [13.926839, 1.4955, 5.611035], [2.797005, 1.4955, 10.239467], [12.834397, 0.0, 0.978918], [1.704563, 0.0, 5.60735], [5.105084, 0.0, 10.235782], [5.634833, 1.4955, 0.960119], [9.035354, 1.4955, 5.588551], [12.435875, 1.4955, 10.216983], [8.169045, 0.0, 1.182758], [11.569566, 0.0, 5.81119], [14.970087, 0.0, 10.439622], [0.830631, 1.4955, 1.227506], [4.231152, 1.4955, 5.855938], [7.631673, 1.4955, 10.48437], [9.8053, 0.0, 3.434029], [13.205821, 0.0, 8.062461], [16.606342, 0.0, 12.690893], [2.484956, 1.4955, 3.448202], [5.885477, 1.4955, 8.076634], [9.285998, 1.4955, 12.705066], [5.045554, 0.0, 3.590169], [8.446075, 0.0, 8.218601], [11.846596, 0.0, 12.847033], [12.34493, 1.4955, 3.650314], [15.745451, 1.4955, 8.278746], [4.615617, 1.4955, 12.907178], [14.651813, 0.0, 3.663766], [3.521979, 0.0, 8.292198], [6.9225, 0.0, 12.92063], [7.463234, 1.4955, 3.630323], [10.863755, 1.4955, 8.258755], [14.264276, 1.4955, 12.887187], [4.983233, 0.0, 0.006579], [8.383754, 0.0, 4.635011], [11.784275, 0.0, 9.263443], [12.187072, 1.4955, 0.017286], [1.057238, 1.4955, 4.645718], [4.457759, 1.4955, 9.27415], [12.986384, 0.0, 4.624654], [16.386905, 0.0, 9.253086], [5.257071, 0.0, 13.881518], [5.713188, 1.4955, 4.613588], [9.113709, 1.4955, 9.24202], [12.51423, 1.4955, 13.870452], [14.468438, 0.0, 1.803399], [3.338604, 0.0, 6.431831], [6.739125, 0.0, 11.060263], [7.278857, 1.4955, 1.768512], [10.679378, 1.4955, 6.396944], [14.079899, 1.4955, 11.025376], [3.368653, 0.0, 2.856913], [6.769174, 0.0, 7.485345], [10.169695, 0.0, 12.113777], [10.691898, 1.4955, 2.849924], [14.092419, 1.4955, 7.478356], [2.962585, 1.4955, 12.106788], [13.44349, 0.0, 14.908335], [16.828638, 0.0, 19.653828], [5.683431, 0.0, 24.399321], [6.178313, 1.4955, 14.908335], [9.563461, 1.4955, 19.653828], [12.948609, 1.4955, 24.399321], [8.541807, 0.0, 14.944145], [11.926955, 0.0, 19.689638], [15.312103, 0.0, 24.435131], [15.806984, 1.4955, 14.944145], [4.661777, 1.4955, 19.689638], [8.046925, 1.4955, 24.435131], [3.771841, 0.0, 15.141054], [7.156989, 0.0, 19.886547], [10.542137, 0.0, 24.63204], [11.037019, 1.4955, 15.141054], [14.422167, 1.4955, 19.886547], [17.807315, 1.4955, 24.63204], [5.486078, 0.0, 17.375031], [8.871226, 0.0, 22.120524], [12.256374, 0.0, 26.866017], [12.751255, 1.4955, 17.375031], [16.136403, 1.4955, 22.120524], [19.521551, 1.4955, 26.866017], [15.246467, 0.0, 17.57194], [18.631615, 0.0, 22.317433], [7.486408, 0.0, 27.062926], [7.98129, 1.4955, 17.57194], [11.366438, 1.4955, 22.317433], [14.751586, 1.4955, 27.062926], [10.344784, 0.0, 17.60775], [13.729932, 0.0, 22.353243], [17.11508, 0.0, 27.098736], [17.609962, 1.4955, 17.60775], [6.464755, 1.4955, 22.353243], [9.849903, 1.4955, 27.098736], [15.180027, 0.0, 13.895346], [4.03482, 0.0, 18.640839], [7.419968, 0.0, 23.386332], [7.914849, 1.4955, 13.895346], [11.299997, 1.4955, 18.640839], [14.685145, 1.4955, 23.386332], [8.608248, 0.0, 18.620739], [11.993396, 0.0, 23.366232], [15.378544, 0.0, 28.111725], [15.873425, 1.4955, 18.620739], [19.258573, 1.4955, 23.366232], [8.113366, 1.4955, 28.111725], [10.181033, 0.0, 15.75305], [13.566181, 0.0, 20.498543], [16.951329, 0.0, 25.244036], [17.446211, 1.4955, 15.75305], [6.301004, 1.4955, 20.498543], [9.686152, 1.4955, 25.244036], [13.607241, 0.0, 16.763035], [16.992389, 0.0, 21.508528], [5.847182, 0.0, 26.254021], [6.342063, 1.4955, 16.763035], [9.727211, 1.4955, 21.508528], [13.112359, 1.4955, 26.254021]]}, "structure_after_relaxing_A": {"symbols": ["O", "O", "O", "O", "O", "O", "O", "O", "O", "O", "O", "O", "O", "O", "O", "O", "O", "O", "O", "O", "O", "O", "O", "O", "O", "O", "O", "O", "O", "O", "O", "O", "O", "O", "O", "O", "Al", "Al", "Al", "Al", "Al", "Al", "Al", "Al", "Al", "Ga", "Ga", "Ga", "Ga", "Ga", "Ga", "Ga", "Ga", "Ga", "Ga", "Ga", "Ga", "Ga", "Ga", "Ga", "O", "O", "O", "O", "O", "O", "O", "O", "O", "O", "O", "O", "O", "O", "O", "O", "O", "O", "O", "O", "O", "O", "O", "O", "O", "O", "O", "O", "O", "O", "O", "O", "O", "O", "O", "O", "Ga", "Ga", "Ga", "Ga", "Ga", "Ga", "Ga", "Ga", "Ga", "Ga", "Ga", "Ga", "Ga", "Ga", "Ga", "Ga", "Ga", "Ga", "Ga", "Ga", "Ga", "Ga", "Ga", "Ga"], "cell": [[14.530355, 0.0, 0.0], [0.0, 2.991, 0.0], [5.826652, 0.0, 28.121775]], "positions": [[3.301158, 0.0, 0.973898], [6.710191, 0.0, 5.623185], [10.114022, -0.0, 10.241534], [10.581142, 1.4955, 0.971439], [13.926839, 1.4955, 5.611035], [2.798874, 1.4955, 10.230042], [12.872607, -0.0, 0.942559], [1.704563, 0.0, 5.60735], [5.099578, 0.0, 10.241132], [5.614435, 1.4955, 0.937391], [9.035354, 1.4955, 5.588551], [12.430758, 1.4955, 10.21659], [8.119041, 0.0, 1.196121], [11.569566, 0.0, 5.81119], [14.970062, 0.0, 10.442994], [0.84757, 1.4955, 1.217463], [4.231152, 1.4955, 5.855938], [7.63147, 1.4955, 10.490102], [9.802373, 0.0, 3.423341], [13.205821, 0.0, 8.062461], [16.647087, -0.0, 12.671864], [2.488511, 1.4955, 3.444869], [5.885477, 1.4955, 8.076634], [9.330794, 1.4955, 12.682838], [5.044529, 0.0, 3.580606], [8.446075, 0.0, 8.218601], [11.854615, -0.0, 12.869868], [12.344165, 1.4955, 3.649001], [15.745451, 1.4955, 8.278746], [4.60329, 1.4955, 12.945098], [14.653676, -0.0, 3.658624], [3.521979, 0.0, 8.292198], [6.876688, 0.0, 12.9251], [7.456745, 1.4955, 3.63606], [10.863755, 1.4955, 8.258755], [14.226977, 1.4955, 12.884361], [4.972128, 0.0, -0.01854], [8.383754, 0.0, 4.635011], [11.783217, 0.0, 9.257035], [12.235098, 1.4955, -0.023046], [1.057238, 1.4955, 4.645718], [4.457471, 1.4955, 9.269597], [12.985838, 0.0, 4.619891], [16.386905, 0.0, 9.253086], [5.225995, 0.0, 13.920825], [5.709095, 1.4955, 4.612627], [9.113709, 1.4955, 9.24202], [12.497564, 1.4955, 13.906898], [14.487218, -0.0, 1.79325], [3.338604, 0.0, 6.431831], [6.736099, 0.0, 11.065117], [7.238215, 1.4955, 1.779101], [10.679378, 1.4955, 6.396944], [14.074681, 1.4955, 11.024807], [3.366005, 0.0, 2.837451], [6.769174, 0.0, 7.485345], [10.206301, -0.0, 12.09804], [10.694112, 1.4955, 2.839962], [14.092419, 1.4955, 7.478356], [2.98985, 1.4955, 12.089738], [13.452373, -0.0, 14.92997], [16.828638, 0.0, 19.653828], [5.680024, 0.0, 24.409335], [6.128525, 1.4955, 14.920257], [9.563461, 1.4955, 19.653828], [12.945096, 1.4955, 24.409782], [8.509389, 0.0, 14.975823], [11.926955, 0.0, 19.689638], [15.316832, -0.0, 24.431447], [15.828672, 1.4955, 14.962352], [4.661777, 1.4955, 19.689638], [8.051498, 1.4955, 24.434469], [3.819406, -0.0, 15.128685], [7.156989, 0.0, 19.886547], [10.540594, 0.0, 24.62761], [11.023141, 1.4955, 15.153142], [14.422167, 1.4955, 19.886547], [17.807552, 1.4955, 24.6277], [5.490599, -0.0, 17.386442], [8.871226, 0.0, 22.120524], [12.211499, 0.0, 26.88396], [12.749387, 1.4955, 17.379814], [16.136403, 1.4955, 22.120524], [19.477856, 1.4955, 26.887533], [15.249374, -0.0, 17.580582], [18.631615, 0.0, 22.317433], [7.478143, 0.0, 27.041537], [7.983806, 1.4955, 17.572069], [11.366438, 1.4955, 22.317433], [14.754661, 1.4955, 27.034096], [10.343941, 0.0, 17.613313], [13.729932, 0.0, 22.353243], [17.155973, -0.0, 27.095275], [17.616848, 1.4955, 17.60124], [6.464755, 1.4955, 22.353243], [9.884117, 1.4955, 27.100311], [15.188956, -0.0, 13.919609], [4.03482, 0.0, 18.640839], [7.420831, -0.0, 23.392117], [7.869938, 1.4955, 13.934446], [11.299997, 1.4955, 18.640839], [14.684388, 1.4955, 23.391584], [8.608409, -0.0, 18.624973], [11.993396, 0.0, 23.366232], [15.406828, -0.0, 28.075711], [15.877992, 1.4955, 18.622612], [19.258573, 1.4955, 23.366232], [8.130426, 1.4955, 28.076443], [10.163989, 0.0, 15.763544], [13.566181, 0.0, 20.498543], [16.954105, -0.0, 25.240924], [17.484501, 1.4955, 15.742333], [6.301004, 1.4955, 20.498543], [9.690526, 1.4955, 25.243743], [13.610667, -0.0, 16.783289], [16.992389, 0.0, 21.508528], [5.811428, 0.0, 26.269838], [6.341063, 1.4955, 16.772046], [9.727211, 1.4955, 21.508528], [13.082521, 1.4955, 26.272362]]}}, "run_times": ["r²SCAN relaxation of a strained layer in the DFT code, 2 runs (20 atoms): 29 to 56 s each on 16 vCPUs (AMD EPYC, Intel Xeon).", "r²SCAN bands and permittivity of a strained layer in the DFT code, 2 runs (20 atoms): 46 to 48 s each on 16 vCPUs (AMD EPYC).", "r²SCAN, HSE06, dielectric-dependent hybrid and spin–orbit levels of a strained layer in the DFT code, 2 runs (20 atoms): 56 to 89 s each on 16 vCPUs (AMD EPYC).", "r²SCAN relaxation of the superlattice (120 atoms): 62 s on 16 vCPUs (AMD EPYC)."]}